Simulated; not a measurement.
{"formula": "La3In5S12", "space_group": "Ia-3d", "property": "band gap under pressure", "method": {"name": "r²SCAN+rVV10, from cells of slightly less and more volume with the shape and atoms relaxed, at 0 K", "program": "dft", "known_error": "In our tests of r²SCAN on nine mostly stiff crystals without moments, the gap's dE/d ln V was on average 1.0 eV from the measured one and its dE/dP 7 meV per GPa, though a soft crystal's error per GPa can be many times that."}, "notes": ["The remaining notes are on the crystal's structure and ground state.", "The gap in r²SCAN+rVV10 is typically 20 to 30% too narrow, by our tests."], "caution": "The crystal's structure or ground state is in some doubt; see the notes after the results.", "values": {"gap_slope_with_pressure_meV_per_GPa": 37.4, "gap_slope_with_log_volume_eV": -2.65, "least_direct_gap_slope_with_log_volume_eV": -2.65, "hydrostatic_bulk_modulus_GPa": 70.6}, "structure": {"cell": {"a": 15.866}, "sites": [["La", "24c", 0.125, 0, 0.25], ["In", "16a", 0, 0, 0], ["In", "24d", 0.375, 0, 0.25], ["S", "96h", 0.0252, 0.0621, 0.6501]], "relaxed_in": "r²SCAN+rVV10", "starting_structure": "a calculated one from the Alexandria database"}, "ground_state": {"method": "r²SCAN+rVV10", "program": "dft", "energy_above_hull_meV_per_atom": 6, "band_gap_eV": 1.99, "magnetic_order": "none"}, "notes_on_the_results": {"notes": ["With 2% less and more volume (steps of 0.02 in ln V), and the shape and atoms relaxed, the pressure changes by +1.48 and −1.35 GPa, which is a bulk modulus of 70.6 GPa.", "The r²SCAN+rVV10 gap changes by +50 meV when squeezed and by −56 meV when stretched, so dE/d ln V is −2.65 eV and dE/dP is 37.4 meV per GPa.", "The gap stays direct, so the least direct gap has nearly the same slope.", "The remaining notes are on the crystal's structure and ground state.", "Learned potentials relaxed some other structures of this formula and put them higher, and DFT didn't calculate them, so one may still be lower."]}, "run_times": {"this_property": ["r²SCAN+rVV10 relaxation in a fixed cell, 3 runs (80 atoms, 3×3×3 k-mesh): from 25 s to 44 s (both of those: 4 steps) on 16 vCPUs, summing to 97 s.", "r²SCAN+rVV10 single point with band energies, 6 runs (80 atoms, 2×2×2 k-mesh, bands at 16 k-points): 28 to 89 s each on 16 vCPUs, summing to 5.7 min.", "Together these used 2.0 vCPU-hours."]}}